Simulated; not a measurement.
{"formula": "Sr2Mg3Ir2", "space_group": "C2/m", "property": "electric field gradients and quadrupole couplings", "method": {"name": "r²SCAN", "program": "dft", "known_error": "These runs use's own PAW data, which differ from the ground state's."}, "notes": ["The gradients are for atoms at rest. Vzz is the tensor's principal value of largest size. A coupling is the size of eQVzz/h, for the isotope's tabulated quadrupole moment Q (Stone, IAEA, INDC(NDS)-0833, 2021). A site's number counts its element's sites in the structure's order.", "Spin–orbit coupling is left out, which can move the gradients at and beside Ir. In our tests it moved some heavy elements' by next to nothing, and Bi's in Bi₂Se₃ by over half."], "caution": "Some of these results are doubtful; see the notes after them.", "values": {"sites": {"Sr": {"Vzz_1e21_V_per_m2": -7.24, "asymmetry": 0.63, "isotope": "87Sr", "quadrupole_coupling_size_MHz": 53.4, "highest_NQR_line_MHz": 8.61}, "Mg1": {"Vzz_1e21_V_per_m2": 2.95, "asymmetry": 0.29, "isotope": "25Mg", "quadrupole_coupling_size_MHz": 14.2, "highest_NQR_line_MHz": 4.19}, "Mg2": {"Vzz_1e21_V_per_m2": 2.15, "asymmetry": 0.49, "isotope": "25Mg", "quadrupole_coupling_size_MHz": 10.4, "highest_NQR_line_MHz": 2.98}, "Ir": {"Vzz_1e21_V_per_m2": 16.0, "asymmetry": 0.94, "Vzz_axis": "at 85° to its shortest bond (to Mg)", "isotope": "191Ir", "quadrupole_coupling_size_MHz": 317, "highest_NQR_line_MHz": 180}}}, "structure": {"cell": {"a": 11.109, "b": 4.349, "c": 7.683, "beta": 116.62}, "sites": [["Sr", "4i", 0.3582, 0, 0.2156], ["Mg", "2a", 0, 0, 0], ["Mg", "4i", 0.155, 0, 0.4299], ["Ir", "4i", 0.3669, 0, 0.7994]], "relaxed_in": "r²SCAN", "starting_structure": "a calculated one from the Alexandria database"}, "ground_state": {"method": "r²SCAN", "program": "dft", "energy_above_hull_meV_per_atom": 31, "magnetic_order": "none"}, "notes_on_the_results": {"notes": ["By Löwdin's projections in the DFT code, Ir's d orbitals hold 8.61 electrons, and dxy + dx²−y² − (dxz + dyz)/2 − dz² is 0.00, with z along the axis of Vzz. These counts move charge from anions to cations, so they compare only between sites with like neighbours, and to about 0.03 electron. A positive imbalance makes Vzz more positive, but uneven p orbitals, which aren't counted, often outweigh it.", "The gradient at Ir is less sure than the known error says.", "At Sr, Mg1 and Mg2, a coarser mesh of k-points may change the gradient by up to a quarter, or by 0.04 × 10²¹ V/m² where it is small.", "Where the asymmetry is near 1, Vzz's sign and axis say little."]}, "run_times": {"this_property": ["r²SCAN single point with electric field gradients (7 atoms, 2,700 k-points): 31 s on 16 vCPUs (Intel Xeon).", "r²SCAN single point with electric field gradients on a coarser k-mesh as a check (7 atoms, 1,200 k-points): 56 s on 4 vCPUs (Intel Xeon).", "r²SCAN single point (7 atoms, 525 k-points): 29 s on 4 vCPUs (AMD EPYC).", "Together these used 14 vCPU-minutes."]}}